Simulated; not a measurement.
{"formula": "FeAuAl2", "space_group": "P4/mmm", "property": "Mössbauer parameters", "of": {"nucleus": "197Au"}, "method": {"name": "r²SCAN", "program": "dft", "known_error": "Those of linear gold(I) were 11 to 38% too small, and those of square-planar gold(III) up to 1.9 mm/s off, most of all where the measured one is near zero. These runs use the DFT code's usual PAW data, as the ground state did."}, "notes": ["The hyperfine field rests on the calculated magnetic order, leaves out its orbital and dipolar parts, which can be as large, and isn't given as a value. It has hardly been tested at this nucleus, and may be several times off.", "Spin–orbit coupling is left out, which can move the gradients at and beside Au. In our tests it moved some heavy elements' by next to nothing, and Bi's in Bi₂Se₃ by over half.", "The gradients are those of the magnetic state, whose order, uneven filling of the orbitals or slight distortion can give a site a gradient or an asymmetry that the structure's symmetry forbids.", "The line was fitted to shifts from −1.47 to +2.45 mm/s, so one outside that range may be further off.", "The remaining notes are on the crystal's structure and ground state.", "r²SCAN puts the magnetic metals Cr, Fe and Co too low in energy beside many of their compounds, so one that has been made can seem unstable, most of all where that element is among its competing phases.", "r²SCAN can give a metal moments that are too large, or that the real one lacks, and can choose the wrong order."], "values": {"sites": {"Au": {"isomer_shift_mm_per_s": null, "quadrupole_splitting_mm_per_s": -1.16, "Vzz_1e21_V_per_m2": -10.9, "asymmetry": 0, "Vzz_axis": "along c (towards a neighbouring Fe)", "contact_hyperfine_field_T": null}}}, "structure": {"cell": {"a": 3.022, "c": 6.088}, "sites": [["Fe", "1a", 0, 0, 0], ["Au", "1b", 0, 0, 0.5], ["Al", "2h", 0.5, 0.5, 0.2173]], "relaxed_in": "r²SCAN", "starting_structure": "a calculated one from the Alexandria database"}, "ground_state": {"method": "r²SCAN", "program": "dft", "energy_above_hull_meV_per_atom": 76, "magnetic_order": "antiferromagnetic"}, "notes_on_the_results": {"notes": ["The parameters are for atoms at rest. Velocities are for the γ ray of 77.3 keV. The splitting has the sign of eQVzz, for the ground level's tabulated quadrupole moment Q of +547 mb (Stone, IAEA, INDC(NDS)-0833, 2021).", "At Au the isomer shift comes out as +3.36 mm/s.", "At Au the calculation gives a contact hyperfine field of size 29.5 T.", "By Löwdin's projections in the DFT code, Au's d orbitals hold 9.59 electrons, and dxy + dx²−y² − (dxz + dyz)/2 − dz² is +0.03, with z along the axis of Vzz. These counts move charge from anions to cations, so they compare only between sites with like neighbours, and to about 0.03 electron. A positive imbalance makes Vzz more positive, but uneven p orbitals, which aren't counted, often outweigh it.", "The isomer shift is against a source in Pt, from the density at the nucleus by a straight line that is fitted to the measured shifts of 12 sites. It misses those by nearly a fifth of their range, so the shift isn't given as a value."]}, "run_times": {"this_property": ["r²SCAN single point with electric field gradients (8 atoms, 3,528 k-points, spin-polarised): 68 s on 4 vCPUs (Intel Xeon).", "r²SCAN single point with electric field gradients on a coarser k-mesh as a check (8 atoms, 1,694 k-points, spin-polarised): 1.9 min on 4 vCPUs (Intel Xeon).", "r²SCAN single point (8 atoms, 768 k-points, spin-polarised): 40 s on 4 vCPUs (AMD EPYC).", "Together these used 15 vCPU-minutes."]}}